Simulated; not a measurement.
{"material": "amorphous SiO₂/largely crystalline HfO₂ with an oxide layer of 75% Ga and 25% W", "family": "dipole layers between amorphous silica and largely crystalline hafnia", "design": {"dopant": "W", "codopant": "Ga", "share": 75}, "added_cations_1e14_per_cm2": {"Ga": 5.44, "W": 1.81}, "method": "Learned potentials made this structure. NEP89 quenched the two films, and PET-MAD relaxed them, and then, with every mass set to 25 u, melted the middle of the stack at 5000 K, held it at 3200 K for 4.5 ps, cooled it to 1400 K in 9 ps and then to 100 K, and relaxed it. r²SCAN at 500 eV (PAW, Γ point, dipole correction) then relaxed it for up to 12 steps, towards 0.12 eV/Å. Atoms tagged 0 stayed where the potentials put them, and those tagged 2 moved as one body. The undoped stacks' and crystalline oxides' values were calculated beforehand in the DFT code, with the same PAW files. A threshold shift is the vacuum step of a blank, which is the same stack with a layer of HfO₂, less this stack's.", "check_against_measurements": "This method missed its check: for six elements, differences between mean shifts were 0.32 V off, where 0.25 was allowed and predicting no change gives 0.44. That supports a large change's direction, and not its size. The other quantities are unchecked. No measured shift was compared for Ga. No measured shift was compared for W.", "limits": "There is no silicon channel, gate metal or fixed charge, and the layer was put at the interface by hand. The potentials have no explicit long-range electrostatics. PET-MAD's energies favour large dipoles more than r²SCAN's do, so it probably exaggerates differences between layers. The slab's free faces can set its gap. The melt's height is fixed by an assumed volume for each oxide, which the added thickness mostly repeats.", "note": "This is one small glass. Its step scatters from glass to glass by 0.6 to 1.2 V, depending on the layer, so only the mean of many is a prediction. A state's shares are as the DFT code divides it among the atoms, and another division would give other shares.", "zero_of_the_shifts": "The blank only adds HfO₂ to HfO₂, which should shift nothing, yet its vacuum step lies 0.26 ± 0.05 V from that of the stack with no layer, for an unknown cause. So the zero of these shifts is unsure by about that much, and those from the blank were mostly more negative than the measured ones.", "threshold_shift_of_all_cells_V": {"mean": 0.185, "standard_error": 0.071, "cells": 127, "mean_from_the_stack_with_no_layer": 0.453}, "r2SCAN": {"vacuum_step_hafnia_less_silica_eV": -0.427, "slab_gap_eV": 2.387, "highest_filled_state_shares": {"Si": 0.0, "O": 0.96, "Hf": 0.04, "W": 0.0, "Ga": 0.0}, "lowest_empty_state_shares": {"Si": 0.0, "O": 0.36, "Hf": 0.06, "W": 0.57, "Ga": 0.01}, "threshold_shift_V": -1.099, "largest_force_left_eV_per_angstrom": 0.263, "dopants": {"Ga": {"effective_coordination_number": 3.84, "oxygen_bond_angstrom": 1.862, "share_of_its_oxygens_on_Si": 0.18, "share_of_its_oxygens_on_Hf": 0.65}, "W": {"effective_coordination_number": 4.54, "oxygen_bond_angstrom": 1.842, "share_of_its_oxygens_on_Si": 0.2, "share_of_its_oxygens_on_Hf": 0.6}}, "Si_O_Si_bridges": 44, "oxygens_on_one_Si": 8, "O_O_bonds": 0}, "structure_from_the_learned_potentials": {"cell_angstrom": [10.5, 10.5, 29.0], "elements": "Si Si O O Si O Si O Si Si O O O O O O Si O O Si O O Si O O O O O Si O O O O Si O O Si Si O O Si O Si Si O O Si Si O O O O O O Si O O O O O O O Si O O Si O Si Si O O Si O O O Hf Hf O Hf Hf O Hf Hf O O O O O O Hf O O O O O O O O O Hf Hf O O O Hf Hf O O O Hf O O O O Hf O Hf O O Hf Hf O Hf Hf Hf Hf O O O O O Hf O Hf O O O O O Hf O O O Hf O O O O W O Ga Ga W Ga O O O Ga Ga O O O Ga O O O O", "tags": "10101111000111100010000110110000000110011110001110101001110001100001000111221222111212212211122122212112111212222121112212112121112222112121112211111111111111111111111", "positions_angstrom": [[10.075, 6.356, 13.623], [3.743, 7.962, 6.107], [9.821, 7.845, 13.058], [6.683, 7.696, 8.002], [9.832, 4.94, 10.862], [1.284, 7.863, 9.419], [6.328, 8.423, 11.127], [2.698, 5.61, 9.137], [7.82, 4.75, 7.16], [2.595, 2.684, 7.436], [5.491, 1.182, 6.273], [4.51, 2.721, 12.486], [4.911, 5.361, 12.827], [5.592, 0.399, 13.115], [6.261, 9.568, 9.99], [7.615, 5.301, 8.678], [2.109, 6.927, 8.416], [10.08, 1.79, 8.272], [6.307, 6.959, 10.41], [6.416, 6.373, 8.886], [4.412, 10.348, 8.235], [3.906, 3.559, 7.755], [4.159, 0.345, 6.699], [7.621, 8.723, 12.062], [5.113, 8.529, 12.241], [9.396, 4.462, 6.996], [2.552, 4.294, 12.458], [4.656, 0.907, 10.687], [6.806, 7.455, 6.39], [1.114, 6.364, 7.284], [6.284, 1.548, 8.77], [2.072, 2.208, 8.872], [2.573, 7.153, 5.254], [4.028, 4.717, 8.876], [5.128, 5.672, 8.223], [0.202, 3.798, 10.07], [10.159, 7.792, 9.452], [6.64, 1.864, 7.204], [7.368, 5.939, 6.134], [0.737, 4.016, 15.218], [10.436, 1.286, 12.254], [10.406, 5.392, 12.354], [9.218, 8.963, 12.074], [9.496, 8.738, 6.462], [3.752, 9.564, 5.807], [1.523, 3.654, 6.763], [5.443, 1.539, 11.947], [0.543, 2.298, 9.48], [4.437, 4.251, 10.38], [0.493, 5.216, 5.067], [3.422, 2.749, 19.681], [6.892, 3.44, 6.927], [9.323, 2.399, 12.601], [9.544, 8.254, 8.023], [1.056, 6.641, 5.692], [9.761, 6.302, 9.97], [9.706, 8.877, 10.55], [0.294, 1.239, 10.676], [3.296, 7.754, 7.671], [2.926, 1.389, 6.546], [8.011, 1.134, 6.807], [9.758, 10.355, 12.72], [4.098, 4.251, 11.983], [10.473, 7.84, 5.51], [5.292, 7.533, 5.774], [9.605, 1.288, 6.778], [10.063, 10.273, 6.397], [5.42, 0.321, 9.396], [0.107, 3.94, 6.059], [7.954, 8.522, 5.92], [10.096, 2.412, 5.67], [7.941, 3.154, 12.221], [0.691, 2.281, 20.298], [5.952, 9.272, 20.174], [1.912, 3.936, 22.116], [8.632, 0.435, 23.498], [2.092, 3.162, 14.038], [4.63, 7.441, 21.923], [3.385, 0.437, 23.508], [6.046, 2.186, 22.398], [0.784, 5.666, 20.254], [1.477, 7.305, 19.429], [10.055, 5.593, 16.438], [9.882, 3.939, 21.912], [9.156, 0.45, 18.634], [9.881, 0.438, 21.916], [4.681, 2.19, 23.874], [1.202, 1.045, 17.921], [4.631, 0.441, 21.92], [0.798, 5.687, 22.398], [4.01, 3.487, 14.88], [1.036, 6.916, 17.464], [8.581, 5.275, 19.375], [9.88, 7.438, 21.913], [1.911, 7.439, 22.118], [3.859, 0.174, 18.755], [9.929, 2.19, 23.872], [7.489, 9.188, 23.922], [7.488, 5.683, 23.927], [0.278, 2.552, 16.587], [6.046, 9.187, 22.4], [1.888, 1.751, 15.609], [3.556, 6.245, 15.532], [2.238, 2.187, 23.933], [7.605, 7.099, 19.252], [2.729, 0.293, 16.796], [6.087, 1.924, 20.252], [2.239, 9.188, 23.932], [0.945, 9.132, 20.094], [3.383, 7.437, 23.51], [7.16, 0.437, 22.106], [4.631, 3.944, 21.922], [1.911, 0.437, 22.12], [6.536, 0.441, 18.018], [0.798, 2.187, 22.401], [3.374, 8.84, 17.017], [4.644, 8.747, 18.731], [8.939, 5.808, 14.644], [9.93, 9.183, 23.872], [8.635, 7.434, 23.499], [7.504, 0.127, 19.763], [7.488, 2.185, 23.921], [10.147, 3.975, 19.781], [0.296, 0.477, 19.614], [0.797, 9.186, 22.401], [6.976, 3.939, 19.787], [7.161, 3.937, 22.108], [8.538, 2.73, 19.741], [1.257, 1.656, 13.067], [4.34, 0.246, 15.226], [7.158, 7.435, 22.114], [3.383, 3.937, 23.509], [9.93, 5.684, 23.869], [8.634, 3.934, 23.497], [7.242, 3.734, 13.523], [8.496, 6.758, 17.192], [4.68, 5.688, 23.884], [8.397, 8.79, 19.776], [2.238, 5.688, 23.929], [2.242, 7.591, 15.823], [6.147, 7.658, 17.846], [6.292, 5.817, 20.218], [4.682, 9.19, 23.878], [6.044, 5.685, 22.405], [0.708, 6.623, 14.812], [4.043, 1.947, 17.087], [1.116, 9.493, 15.874], [5.751, 3.435, 18.293], [4.682, 1.98, 18.876], [6.915, 2.075, 11.546], [4.756, 5.236, 14.64], [4.962, 2.037, 15.462], [4.86, 9.31, 13.942], [9.906, 9.91, 15.675], [5.926, 8.292, 14.942], [3.236, 8.658, 14.144], [6.758, 2.137, 15.698], [7.562, 3.96, 15.264], [7.662, 0.694, 16.558], [8.931, 3.845, 16.443], [0.397, 4.108, 17.899], [6.356, 5.422, 15.609], [6.934, 7.139, 16.201], [9.431, 1.199, 15.951], [3.38, 7.445, 19.393], [8.36, 4.315, 11.156], [8.181, 9.466, 15.919]]}, "structure_after_r2SCAN": {"cell_angstrom": [10.5, 10.5, 29.0], "elements": "Si Si O O Si O Si O Si Si O O O O O O Si O O Si O O Si O O O O O Si O O O O Si O O Si Si O O Si O Si Si O O Si Si O O O O O O Si O O O O O O O Si O O Si O Si Si O O Si O O O Hf Hf O Hf Hf O Hf Hf O O O O O O Hf O O O O O O O O O Hf Hf O O O Hf Hf O O O Hf O O O O Hf O Hf O O Hf Hf O Hf Hf Hf Hf O O O O O Hf O Hf O O O O O Hf O O O Hf O O O O W O Ga Ga W Ga O O O Ga Ga O O O Ga O O O O", "tags": "10101111000111100010000110110000000110011110001110101001110001100001000111221222111212212211122122212112111212222121112212112121112222112121112211111111111111111111111", "positions_angstrom": [[10.183, 6.311, 13.557], [3.743, 7.962, 6.107], [9.803, 7.797, 13.066], [6.683, 7.696, 8.002], [9.863, 4.913, 10.816], [1.282, 7.864, 9.414], [6.315, 8.42, 11.108], [2.702, 5.613, 9.137], [7.82, 4.75, 7.16], [2.595, 2.684, 7.436], [5.491, 1.182, 6.273], [4.554, 2.682, 12.472], [4.972, 5.315, 12.782], [5.622, 0.322, 13.021], [6.292, 9.574, 9.972], [7.615, 5.301, 8.678], [2.109, 6.927, 8.416], [10.08, 1.79, 8.272], [6.324, 6.951, 10.402], [6.416, 6.373, 8.886], [4.412, 10.348, 8.235], [3.906, 3.559, 7.755], [4.159, 0.345, 6.699], [7.59, 8.686, 12.078], [5.027, 8.494, 12.117], [9.396, 4.462, 6.996], [2.593, 4.246, 12.445], [4.643, 0.907, 10.656], [6.806, 7.455, 6.39], [1.114, 6.364, 7.284], [6.284, 1.548, 8.77], [2.072, 2.208, 8.872], [2.573, 7.153, 5.254], [4.028, 4.717, 8.876], [5.128, 5.672, 8.223], [0.225, 3.77, 10.037], [10.157, 7.767, 9.44], [6.64, 1.864, 7.204], [7.368, 5.939, 6.134], [0.759, 3.881, 15.108], [10.45, 1.229, 12.223], [10.493, 5.38, 12.27], [9.192, 8.917, 12.081], [9.496, 8.738, 6.462], [3.752, 9.564, 5.807], [1.523, 3.654, 6.763], [5.472, 1.496, 11.913], [0.552, 2.27, 9.475], [4.446, 4.215, 10.358], [0.493, 5.216, 5.067], [3.52, 2.648, 19.514], [6.892, 3.44, 6.927], [9.349, 2.36, 12.574], [9.544, 8.254, 8.023], [1.056, 6.641, 5.692], [9.782, 6.256, 9.904], [9.657, 8.801, 10.553], [0.295, 1.195, 10.642], [3.296, 7.754, 7.671], [2.926, 1.389, 6.546], [8.011, 1.134, 6.807], [9.747, 10.316, 12.665], [4.135, 4.212, 11.966], [10.473, 7.84, 5.51], [5.292, 7.533, 5.774], [9.605, 1.288, 6.778], [10.063, 10.273, 6.397], [5.428, 0.314, 9.389], [0.107, 3.94, 6.059], [7.954, 8.522, 5.92], [10.096, 2.412, 5.67], [7.965, 3.094, 12.17], [0.802, 1.994, 20.176], [6.014, 9.036, 20.071], [1.997, 3.627, 21.976], [8.716, 0.126, 23.358], [2.172, 3.063, 13.999], [4.715, 7.132, 21.782], [3.47, 0.128, 23.367], [6.131, 1.878, 22.257], [0.937, 5.337, 20.123], [1.644, 7.029, 19.403], [10.237, 5.402, 16.408], [9.967, 3.63, 21.772], [9.264, 0.016, 18.528], [9.966, 0.129, 21.776], [4.766, 1.882, 23.734], [1.19, 0.878, 17.797], [4.716, 0.132, 21.78], [0.883, 5.378, 22.258], [4.079, 3.444, 14.865], [1.191, 6.681, 17.427], [8.709, 4.967, 19.24], [9.965, 7.129, 21.772], [1.996, 7.13, 21.977], [3.886, 0.023, 18.682], [10.014, 1.881, 23.732], [7.574, 8.879, 23.781], [7.573, 5.374, 23.786], [0.221, 2.335, 16.428], [6.131, 8.878, 22.26], [1.882, 1.617, 15.518], [3.639, 6.14, 15.453], [2.323, 1.878, 23.793], [7.708, 6.795, 19.128], [2.756, 0.174, 16.701], [6.154, 1.658, 20.115], [2.324, 8.879, 23.792], [1.056, 8.851, 19.968], [3.468, 7.128, 23.369], [7.245, 0.128, 21.966], [4.716, 3.636, 21.782], [1.996, 0.128, 21.979], [6.564, 0.103, 17.913], [0.883, 1.878, 22.261], [3.539, 8.762, 16.841], [4.78, 8.616, 18.549], [9.068, 5.68, 14.557], [10.015, 8.874, 23.732], [8.72, 7.125, 23.358], [7.596, -0.177, 19.647], [7.572, 1.876, 23.781], [10.273, 3.68, 19.661], [0.395, 0.191, 19.502], [0.882, 8.878, 22.26], [7.112, 3.636, 19.644], [7.246, 3.628, 21.967], [8.668, 2.397, 19.549], [1.295, 1.595, 12.992], [4.191, 0.214, 14.998], [7.242, 7.126, 21.974], [3.468, 3.628, 23.368], [10.014, 5.376, 23.729], [8.719, 3.626, 23.357], [7.223, 3.649, 13.465], [8.677, 6.566, 17.118], [4.765, 5.379, 23.744], [8.435, 8.479, 19.714], [2.322, 5.379, 23.788], [2.34, 7.465, 15.786], [6.306, 7.516, 17.731], [6.406, 5.499, 20.068], [4.767, 8.881, 23.738], [6.128, 5.376, 22.265], [0.799, 6.528, 14.748], [4.11, 1.765, 16.968], [1.125, 9.292, 15.971], [5.9, 3.16, 18.142], [4.748, 1.783, 18.756], [6.94, 2.032, 11.477], [4.886, 5.183, 14.602], [4.999, 1.927, 15.322], [4.76, 9.263, 13.822], [9.894, 9.589, 15.947], [5.869, 8.352, 14.839], [3.153, 8.548, 14.048], [6.76, 1.778, 15.464], [7.791, 4.261, 15.03], [7.558, 0.447, 16.392], [8.968, 3.691, 16.286], [0.47, 3.858, 17.752], [6.519, 5.578, 15.449], [7.197, 7.305, 16.087], [9.375, 0.862, 15.948], [3.521, 7.31, 19.204], [8.398, 4.286, 11.141], [8.166, 9.058, 15.888]]}, "run_times": ["melt and quench of 2 cells with the learned potential PET-MAD, 64 runs (167 atoms): 2,090 to 6,713 s each on 4 vCPUs (AMD EPYC, Intel Xeon).", "r²SCAN relaxation, 127 runs (167 atoms): 114 to 1,337 s each on 16 vCPUs (AMD EPYC, Intel Xeon).", "HSE06 single point, 4 runs (167 atoms): 432 to 1,443 s each on 16 vCPUs (AMD EPYC, Intel Xeon)."]}